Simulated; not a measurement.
{"material": "amorphous B₀.₉Sc₀.₁O₁.₅ on GaN", "family": "amorphous insulators on GaN and silicon carbide", "design": {"channel": "GaN", "host": "B", "guest": "Sc", "share": 0.1, "nitrogen": 0}, "what": "one periodic stack of amorphous B₀.₉Sc₀.₁O₁.₅ and GaN(0001), with two interfaces", "formula": "Ga120Sc5B49H18N120O90", "method": "Quenched from the melt with the learned potential PET-MAD, and partly relaxed in r²SCAN with the channel's inner planes held. The barriers use this stack's line-up, HSE06 edges for the channel, and dielectric-dependent PBE0 edges for the vibrating glass. The channel is two mirrored halves, whose backs are capped with hydrogen and face each other across a gap.", "check_against_measurements": {"summary": "Barriers for holes were compared with 18 photoemission values from three groups, mostly of simple oxides on GaN. A change of insulator within one group's values was 0.63 eV off, against 1.03 eV for predicting no change, but among the metal oxides alone it was hardly better than predicting no change. Barriers for electrons failed the same check (1.6 eV off, no better than no change), and oxynitrides, the interface's own dipole and the other properties are unchecked.", "properties": {"barrier for holes": {"bar": "missed, with an error in a change of 0.63 eV, where 0.5 was allowed and predicting no change gives 1.03", "least_change_taken_as_resolved": "0.65 eV"}}, "failed": {"barrier for electrons": "an error in a change of 1.63 eV, against a bar of 0.50 and 1.60 for predicting no change"}}, "known_limit": "Against 12 measured cases on GaN and SiC, ten of this method's conduction edges were within about 0.8 eV, as often high as low. MgO's was about 3 eV too low, and that of an oxide of Al and Ti 1.5 eV too high. So a change in the barrier for electrons between insulators was no better than predicting none.", "caveats": ["By our own rule, a cell is partly crystallised if its cations' strongest Bragg peak is over half a perfect crystal's. Glassy ones have 0.15 to 0.4 of it, and some lie between.", "The hybrid's gaps of these glasses can miss those of real films by about 2 eV either way. Silica's is 9.9 eV against a measured 8.9 (Afanas'ev and Stesmans, 2000), and MgO's barriers on GaN are 2.3 eV for holes and 0.1 for electrons, against a measured 1.2 and 2.8 (Supardan and colleagues, 2019)."], "quench_ps": 13.8, "partly_crystallised": false, "strongest_bragg_peak_of_the_cations": 0.124, "barriers_ev": {"electrons": 4.379, "holes": 2.366}, "r2scan_gap_at_one_k_point_ev": 2.393, "largest_force_left_ev_angstrom": 0.076, "structure_from_learned_potential": {"lattice_angstrom": [[9.567, 5.524, 0.0], [-9.567, 5.524, 0.0], [0.0, 0.0, 48.766]], "sites_fractional": [["Ga", 0.9952, 0.4969, 0.5754], ["Ga", 0.1634, 0.8253, 0.5755], ["Ga", 0.0047, 0.9997, 0.5762], ["Ga", 0.1698, 0.331, 0.5731], ["Ga", 0.3261, 0.662, 0.5744], ["Ga", 0.3355, 0.1634, 0.5765], ["Ga", 0.4991, 0.5048, 0.5738], ["Ga", 0.6712, 0.8325, 0.5745], ["Ga", 0.4934, 0.9968, 0.5743], ["Ga", 0.6694, 0.3366, 0.5762], ["Ga", 0.8227, 0.6606, 0.5768], ["Ga", 0.8289, 0.1651, 0.5692], ["N", 0.1603, 0.6591, 0.5609], ["N", 0.3283, 0.9947, 0.5617], ["N", 0.1714, 0.1646, 0.5617], ["N", 0.3324, 0.501, 0.5608], ["N", 0.5006, 0.832, 0.5637], ["N", 0.5013, 0.3355, 0.5635], ["N", 0.6658, 0.6681, 0.5604], ["N", 0.8383, 0.0029, 0.5618], ["N", 0.661, 0.1637, 0.5619], ["N", 0.8322, 0.5008, 0.5618], ["N", 0.995, 0.8279, 0.5641], ["N", 0.999, 0.3305, 0.5621], ["Ga", 0.1656, 0.6658, 0.5217], ["Ga", 0.3318, 0.9993, 0.522], ["Ga", 0.1678, 0.1659, 0.5221], ["Ga", 0.334, 0.5008, 0.5214], ["Ga", 0.5002, 0.8328, 0.5225], ["Ga", 0.5001, 0.3336, 0.5228], ["Ga", 0.6672, 0.6666, 0.5214], ["Ga", 0.8346, 0.9993, 0.5214], ["Ga", 0.6646, 0.1667, 0.5213], ["Ga", 0.8333, 0.5008, 0.5223], ["Ga", 0.9989, 0.8318, 0.5231], ["Ga", 0.0014, 0.3349, 0.5214], ["N", 0.0, 0.5, 0.509], ["N", 0.1667, 0.8333, 0.509], ["N", 0.0, 0.0, 0.509], ["N", 0.1667, 0.3333, 0.509], ["N", 0.3333, 0.6667, 0.509], ["N", 0.3333, 0.1667, 0.509], ["N", 0.5, 0.5, 0.509], ["N", 0.6667, 0.8333, 0.509], ["N", 0.5, 0.0, 0.509], ["N", 0.6667, 0.3333, 0.509], ["N", 0.8333, 0.6667, 0.509], ["N", 0.8333, 0.1667, 0.509], ["Ga", 0.0, 0.5, 0.4688], ["Ga", 0.1667, 0.8333, 0.4688], ["Ga", 0.0, 0.0, 0.4688], ["Ga", 0.1667, 0.3333, 0.4688], ["Ga", 0.3333, 0.6667, 0.4688], ["Ga", 0.3333, 0.1667, 0.4688], ["Ga", 0.5, 0.5, 0.4688], ["Ga", 0.6667, 0.8333, 0.4688], ["Ga", 0.5, 0.0, 0.4688], ["Ga", 0.6667, 0.3333, 0.4688], ["Ga", 0.8333, 0.6667, 0.4688], ["Ga", 0.8333, 0.1667, 0.4688], ["N", 0.1667, 0.6667, 0.4557], ["N", 0.3333, 1.0, 0.4557], ["N", 0.1667, 0.1667, 0.4557], ["N", 0.3333, 0.5, 0.4557], ["N", 0.5, 0.8333, 0.4557], ["N", 0.5, 0.3333, 0.4557], ["N", 0.6667, 0.6667, 0.4557], ["N", 0.8333, 1.0, 0.4557], ["N", 0.6667, 0.1667, 0.4557], ["N", 0.8333, 0.5, 0.4557], ["N", 0.0, 0.8333, 0.4557], ["N", 1.0, 0.3333, 0.4557], ["Ga", 0.1667, 0.6667, 0.4156], ["Ga", 0.3333, 1.0, 0.4156], ["Ga", 0.1667, 0.1667, 0.4156], ["Ga", 0.3333, 0.5, 0.4156], ["Ga", 0.5, 0.8333, 0.4156], ["Ga", 0.5, 0.3333, 0.4156], ["Ga", 0.6667, 0.6667, 0.4156], ["Ga", 0.8333, 1.0, 0.4156], ["Ga", 0.6667, 0.1667, 0.4156], ["Ga", 0.8333, 0.5, 0.4156], ["Ga", 0.0, 0.8333, 0.4156], ["Ga", 1.0, 0.3333, 0.4156], ["N", 0.0, 0.5, 0.4024], ["N", 0.1667, 0.8333, 0.4024], ["N", 0.0, 0.0, 0.4024], ["N", 0.1667, 0.3333, 0.4024], ["N", 0.3333, 0.6667, 0.4024], ["N", 0.3333, 0.1667, 0.4024], ["N", 0.5, 0.5, 0.4024], ["N", 0.6667, 0.8333, 0.4024], ["N", 0.5, 0.0, 0.4024], ["N", 0.6667, 0.3333, 0.4024], ["N", 0.8333, 0.6667, 0.4024], ["N", 0.8333, 0.1667, 0.4024], ["Ga", 0.0, 0.5, 0.3623], ["Ga", 0.1667, 0.8333, 0.3623], ["Ga", 0.0, 0.0, 0.3623], ["Ga", 0.1667, 0.3333, 0.3623], ["Ga", 0.3333, 0.6667, 0.3623], ["Ga", 0.3333, 0.1667, 0.3623], ["Ga", 0.5, 0.5, 0.3623], ["Ga", 0.6667, 0.8333, 0.3623], ["Ga", 0.5, 0.0, 0.3623], ["Ga", 0.6667, 0.3333, 0.3623], ["Ga", 0.8333, 0.6667, 0.3623], ["Ga", 0.8333, 0.1667, 0.3623], ["N", 0.1667, 0.6667, 0.3492], ["N", 0.3333, 1.0, 0.3492], ["N", 0.1667, 0.1667, 0.3492], ["N", 0.3333, 0.5, 0.3492], ["N", 0.5, 0.8333, 0.3492], ["N", 0.5, 0.3333, 0.3492], ["N", 0.6667, 0.6667, 0.3492], ["N", 0.8333, 1.0, 0.3492], ["N", 0.6667, 0.1667, 0.3492], ["N", 0.8333, 0.5, 0.3492], ["N", 0.0, 0.8333, 0.3492], ["N", 1.0, 0.3333, 0.3492], ["H", 0.3333, 1.0, 0.3283], ["H", 0.1667, 0.1667, 0.3283], ["H", 0.3333, 0.5, 0.3283], ["H", 0.5, 0.8333, 0.3283], ["H", 0.6667, 0.6667, 0.3283], ["H", 0.6667, 0.1667, 0.3283], ["H", 0.8333, 0.5, 0.3283], ["H", 0.0, 0.8333, 0.3283], ["H", 1.0, 0.3333, 0.3283], ["Ga", 0.998, 0.4996, 0.9986], ["Ga", 0.1699, 0.8337, 1.0], ["Ga", 0.0037, 0.0038, 0.9998], ["Ga", 0.1661, 0.3275, 0.9996], ["Ga", 0.3318, 0.662, 0.9989], ["Ga", 0.333, 0.1648, 0.0008], ["Ga", 0.5008, 0.4991, 0.9996], ["Ga", 0.6649, 0.8339, 0.9989], ["Ga", 0.4963, 0.9956, 0.0033], ["Ga", 0.6627, 0.3255, 0.9982], ["Ga", 0.8337, 0.6695, 0.0001], ["Ga", 0.8337, 0.1648, 0.007], ["N", 0.1656, 0.6639, 0.0124], ["N", 0.3331, 0.9991, 0.0154], ["N", 0.1681, 0.1646, 0.0141], ["N", 0.3316, 0.4946, 0.0127], ["N", 0.4976, 0.8297, 0.0131], ["N", 0.5012, 0.3311, 0.0126], ["N", 0.6668, 0.6685, 0.013], ["N", 0.8351, 0.9988, 0.014], ["N", 0.6658, 0.1626, 0.0145], ["N", 0.8287, 0.497, 0.0113], ["N", 0.0024, 0.8352, 0.0125], ["N", 0.0005, 0.3343, 0.0128], ["Ga", 0.1673, 0.6668, 0.0526], ["Ga", 0.3326, 0.9999, 0.0542], ["Ga", 0.1671, 0.1663, 0.0535], ["Ga", 0.3335, 0.4994, 0.0527], ["Ga", 0.4996, 0.8321, 0.0532], ["Ga", 0.5001, 0.333, 0.0528], ["Ga", 0.6666, 0.6668, 0.0529], ["Ga", 0.8335, 0.9979, 0.054], ["Ga", 0.6654, 0.1666, 0.0545], ["Ga", 0.8326, 0.4995, 0.0523], ["Ga", 0.0009, 0.8339, 0.0529], ["Ga", 0.0022, 0.3355, 0.0536], ["N", 0.0, 0.5, 0.0664], ["N", 0.1667, 0.8333, 0.0664], ["N", 0.0, 0.0, 0.0664], ["N", 0.1667, 0.3333, 0.0664], ["N", 0.3333, 0.6667, 0.0664], ["N", 0.3333, 0.1667, 0.0664], ["N", 0.5, 0.5, 0.0664], ["N", 0.6667, 0.8333, 0.0664], ["N", 0.5, 0.0, 0.0664], ["N", 0.6667, 0.3333, 0.0664], ["N", 0.8333, 0.6667, 0.0664], ["N", 0.8333, 0.1667, 0.0664], ["Ga", 0.0, 0.5, 0.1065], ["Ga", 0.1667, 0.8333, 0.1065], ["Ga", 0.0, 0.0, 0.1065], ["Ga", 0.1667, 0.3333, 0.1065], ["Ga", 0.3333, 0.6667, 0.1065], ["Ga", 0.3333, 0.1667, 0.1065], ["Ga", 0.5, 0.5, 0.1065], ["Ga", 0.6667, 0.8333, 0.1065], ["Ga", 0.5, 0.0, 0.1065], ["Ga", 0.6667, 0.3333, 0.1065], ["Ga", 0.8333, 0.6667, 0.1065], ["Ga", 0.8333, 0.1667, 0.1065], ["N", 0.1667, 0.6667, 0.1196], ["N", 0.3333, 1.0, 0.1196], ["N", 0.1667, 0.1667, 0.1196], ["N", 0.3333, 0.5, 0.1196], ["N", 0.5, 0.8333, 0.1196], ["N", 0.5, 0.3333, 0.1196], ["N", 0.6667, 0.6667, 0.1196], ["N", 0.8333, 1.0, 0.1196], ["N", 0.6667, 0.1667, 0.1196], ["N", 0.8333, 0.5, 0.1196], ["N", 0.0, 0.8333, 0.1196], ["N", 1.0, 0.3333, 0.1196], ["Ga", 0.1667, 0.6667, 0.1598], ["Ga", 0.3333, 1.0, 0.1598], ["Ga", 0.1667, 0.1667, 0.1598], ["Ga", 0.3333, 0.5, 0.1598], ["Ga", 0.5, 0.8333, 0.1598], ["Ga", 0.5, 0.3333, 0.1598], ["Ga", 0.6667, 0.6667, 0.1598], ["Ga", 0.8333, 1.0, 0.1598], ["Ga", 0.6667, 0.1667, 0.1598], ["Ga", 0.8333, 0.5, 0.1598], ["Ga", 0.0, 0.8333, 0.1598], ["Ga", 1.0, 0.3333, 0.1598], ["N", 0.0, 0.5, 0.1729], ["N", 0.1667, 0.8333, 0.1729], ["N", 0.0, 0.0, 0.1729], ["N", 0.1667, 0.3333, 0.1729], ["N", 0.3333, 0.6667, 0.1729], ["N", 0.3333, 0.1667, 0.1729], ["N", 0.5, 0.5, 0.1729], ["N", 0.6667, 0.8333, 0.1729], ["N", 0.5, 0.0, 0.1729], ["N", 0.6667, 0.3333, 0.1729], ["N", 0.8333, 0.6667, 0.1729], ["N", 0.8333, 0.1667, 0.1729], ["Ga", 0.0, 0.5, 0.213], ["Ga", 0.1667, 0.8333, 0.213], ["Ga", 0.0, 0.0, 0.213], ["Ga", 0.1667, 0.3333, 0.213], ["Ga", 0.3333, 0.6667, 0.213], ["Ga", 0.3333, 0.1667, 0.213], ["Ga", 0.5, 0.5, 0.213], ["Ga", 0.6667, 0.8333, 0.213], ["Ga", 0.5, 0.0, 0.213], ["Ga", 0.6667, 0.3333, 0.213], ["Ga", 0.8333, 0.6667, 0.213], ["Ga", 0.8333, 0.1667, 0.213], ["N", 0.1667, 0.6667, 0.2262], ["N", 0.3333, 1.0, 0.2262], ["N", 0.1667, 0.1667, 0.2262], ["N", 0.3333, 0.5, 0.2262], ["N", 0.5, 0.8333, 0.2262], ["N", 0.5, 0.3333, 0.2262], ["N", 0.6667, 0.6667, 0.2262], ["N", 0.8333, 1.0, 0.2262], ["N", 0.6667, 0.1667, 0.2262], ["N", 0.8333, 0.5, 0.2262], ["N", 0.0, 0.8333, 0.2262], ["N", 1.0, 0.3333, 0.2262], ["H", 0.3333, 1.0, 0.2471], ["H", 0.1667, 0.1667, 0.2471], ["H", 0.3333, 0.5, 0.2471], ["H", 0.5, 0.8333, 0.2471], ["H", 0.6667, 0.6667, 0.2471], ["H", 0.6667, 0.1667, 0.2471], ["H", 0.8333, 0.5, 0.2471], ["H", 0.0, 0.8333, 0.2471], ["H", 1.0, 0.3333, 0.2471], ["O", 0.2075, 0.3537, 0.6091], ["B", 0.697, 0.1328, 0.7091], ["B", 0.1866, 0.6539, 0.9096], ["O", 0.6713, 0.2659, 0.9632], ["B", 0.0911, 0.164, 0.9495], ["B", 0.6037, 0.1392, 0.9519], ["B", 0.7505, 0.446, 0.6697], ["O", 0.13, 0.7742, 0.7006], ["O", 0.492, 0.6896, 0.7101], ["O", 0.8093, 0.4888, 0.6951], ["O", 0.1163, 0.17, 0.922], ["O", 0.4779, 0.0267, 0.9644], ["B", 0.3657, 0.6841, 0.7069], ["O", 0.7537, 0.6081, 0.6122], ["O", 0.3612, 0.6834, 0.7697], ["O", 0.5152, 0.5665, 0.6102], ["B", 0.5544, 0.943, 0.6289], ["O", 0.636, 0.5863, 0.6994], ["B", 0.2502, 0.9946, 0.8537], ["O", 0.1266, 0.5331, 0.7864], ["O", 0.6287, 0.6385, 0.8301], ["B", 0.3768, 0.4336, 0.8521], ["B", 0.8935, 0.6766, 0.7925], ["B", 0.2166, 0.7136, 0.6244], ["O", 0.1185, 0.6869, 0.8197], ["O", 0.6368, 0.0343, 0.8605], ["B", 0.0392, 0.0272, 0.7097], ["B", 0.7753, 0.9589, 0.6256], ["B", 0.3702, 0.6202, 0.937], ["B", 0.2542, 0.9452, 0.7817], ["O", 0.4998, 0.829, 0.6439], ["O", 0.1757, 0.7956, 0.6116], ["O", 0.5978, 0.0076, 0.8127], ["O", 0.4693, 0.5893, 0.9273], ["O", 0.0144, 0.502, 0.9618], ["O", 0.1376, 0.8847, 0.8431], ["B", 0.8016, 0.5983, 0.7083], ["O", 0.841, 0.4234, 0.6529], ["O", 0.6977, 0.6265, 0.9277], ["O", 0.1967, 0.443, 0.652], ["O", 0.8383, 0.5185, 0.9351], ["O", 0.6292, 0.6443, 0.6508], ["B", 0.0674, 0.6088, 0.7959], ["B", 0.9454, 0.1972, 0.6991], ["O", 0.4469, 0.4007, 0.8326], ["O", 0.0746, 0.9583, 0.6913], ["O", 0.9638, 0.464, 0.6125], ["O", 0.5481, 0.4965, 0.9639], ["O", 0.0128, 0.334, 0.6928], ["B", 0.0332, 0.8183, 0.6963], ["O", 0.2877, 0.6272, 0.9171], ["O", 0.9379, 0.7445, 0.8173], ["B", 0.5572, 0.6732, 0.8486], ["B", 0.6088, 0.1981, 0.7509], ["B", 0.1707, 0.3315, 0.6353], ["O", 0.3374, 0.9749, 0.6855], ["Sc", 0.2352, 0.3723, 0.6923], ["Sc", 0.8226, 0.861, 0.9395], ["O", 0.4279, 0.5708, 0.8586], ["Sc", 0.481, 0.2415, 0.8129], ["B", 0.2519, 0.5546, 0.7772], ["B", 0.4719, 0.0632, 0.6774], ["O", 0.0614, 0.037, 0.6119], ["B", 0.3301, 0.8942, 0.8912], ["O", 0.0391, 0.147, 0.702], ["B", 0.5796, 0.5038, 0.8214], ["O", 0.1478, 0.2854, 0.9635], ["O", 0.7958, 0.5893, 0.7365], ["O", 0.9217, 0.9562, 0.9066], ["O", 0.8009, 0.6988, 0.7781], ["B", 0.6271, 0.9163, 0.8715], ["O", 0.6893, 0.8683, 0.9629], ["O", 0.295, 0.6585, 0.6117], ["O", 0.3532, 0.0532, 0.7951], ["O", 0.3247, 0.1222, 0.9638], ["O", 0.0192, 0.9873, 0.7369], ["O", 0.694, 0.0231, 0.6222], ["O", 0.3664, 0.652, 0.9634], ["B", 0.6065, 0.0797, 0.8366], ["O", 0.2495, 0.5667, 0.6981], ["O", 0.8876, 0.0263, 0.6425], ["O", 0.1281, 0.938, 0.7738], ["O", 0.8058, 0.1117, 0.702], ["O", 0.3591, 0.8043, 0.7101], ["O", 0.8636, 0.7113, 0.9622], ["O", 0.2614, 0.3268, 0.8638], ["B", 0.3831, 0.2065, 0.7499], ["O", 0.5101, 0.2264, 0.7414], ["B", 0.2192, 0.1873, 0.8627], ["O", 0.5871, 0.0902, 0.692], ["O", 0.4246, 0.4682, 0.6711], ["O", 0.6473, 0.6855, 0.743], ["B", 0.4452, 0.0996, 0.6266], ["O", 0.2622, 0.8293, 0.7733], ["O", 0.6282, 0.4354, 0.6626], ["O", 0.7459, 0.8493, 0.6093], ["O", 0.8951, 0.7317, 0.6969], ["O", 0.4752, 0.997, 0.6141], ["O", 0.1868, 0.6818, 0.6513], ["O", 0.7033, 0.1906, 0.7342], ["B", 0.7991, 0.6095, 0.9421], ["B", 0.3134, 0.3771, 0.7573], ["B", 0.3777, 0.8143, 0.7708], ["O", 0.5816, 0.1861, 0.8368], ["O", 0.5082, 0.9292, 0.7685], ["B", 0.5736, 0.9874, 0.9131], ["O", 0.0006, 0.0313, 0.9618], ["O", 0.1075, 0.091, 0.8768], ["O", 0.2306, 0.8715, 0.9639], ["O", 0.2751, 0.4435, 0.7761], ["B", 0.9698, 0.5295, 0.9384], ["O", 0.2942, 0.3756, 0.7301], ["O", 0.3396, 0.9887, 0.872], ["B", 0.0241, 0.0823, 0.6339], ["O", 0.7097, 0.3231, 0.6119], ["O", 0.435, 0.9432, 0.9103], ["O", 0.6143, 0.8082, 0.8564], ["Sc", 0.0694, 0.5164, 0.6722], ["Sc", 0.414, 0.6135, 0.6427], ["O", 0.2167, 0.7655, 0.8925], ["O", 0.6318, 0.4448, 0.8055], ["B", 0.2757, 0.8502, 0.6987], ["B", 0.5883, 0.6517, 0.7175], ["B", 0.5637, 0.5677, 0.9405], ["B", 0.1355, 0.0085, 0.7507], ["B", 0.0632, 0.7696, 0.8273], ["O", 0.3736, 0.2994, 0.7678], ["O", 0.2858, 0.1337, 0.8464], ["O", 0.6527, 0.0979, 0.9303], ["B", 0.6449, 0.6115, 0.6239], ["O", 0.2656, 0.0967, 0.7389], ["O", 0.6313, 0.9173, 0.9], ["O", 0.3872, 0.1583, 0.6121], ["B", 0.5752, 0.5261, 0.6714], ["O", 0.6159, 0.1734, 0.7787], ["O", 0.4896, 0.1289, 0.6529], ["O", 0.048, 0.5711, 0.9151], ["B", 0.3346, 0.0056, 0.9621], ["B", 0.5723, 0.0365, 0.787], ["B", 0.8339, 0.4038, 0.6241], ["O", 0.1178, 0.2038, 0.6482], ["B", 0.7491, 0.6573, 0.7526], ["B", 0.0448, 0.0708, 0.9021], ["O", 0.9532, 0.6, 0.783]]}, "structure_after_r2scan": {"lattice_angstrom": [[9.567, 5.524, 0.0], [-9.567, 5.524, 0.0], [0.0, 0.0, 48.766]], "sites_fractional": [["Ga", 0.9985, 0.4982, 0.5752], ["Ga", 0.1662, 0.8279, 0.5753], ["Ga", 0.0059, 0.0055, 0.576], ["Ga", 0.1721, 0.3322, 0.576], ["Ga", 0.328, 0.6637, 0.5752], ["Ga", 0.3422, 0.1668, 0.577], ["Ga", 0.502, 0.5063, 0.5747], ["Ga", 0.6718, 0.8324, 0.5735], ["Ga", 0.4964, 0.9989, 0.5743], ["Ga", 0.6756, 0.3403, 0.577], ["Ga", 0.8266, 0.663, 0.5766], ["Ga", 0.8294, 0.1644, 0.5709], ["N", 0.1634, 0.6614, 0.561], ["N", 0.3317, 0.9975, 0.5618], ["N", 0.1774, 0.1692, 0.5624], ["N", 0.3342, 0.5019, 0.5617], ["N", 0.5015, 0.8334, 0.5634], ["N", 0.5064, 0.3382, 0.5638], ["N", 0.6678, 0.6678, 0.5602], ["N", 0.8378, 0.0032, 0.5614], ["N", 0.6636, 0.1662, 0.5622], ["N", 0.8361, 0.5033, 0.5616], ["N", 0.9983, 0.833, 0.5644], ["N", 0.0011, 0.3295, 0.5629], ["Ga", 0.1661, 0.6659, 0.5218], ["Ga", 0.3324, 0.9999, 0.5221], ["Ga", 0.169, 0.1675, 0.5226], ["Ga", 0.3338, 0.5006, 0.5222], ["Ga", 0.4998, 0.8328, 0.5225], ["Ga", 0.501, 0.3341, 0.5231], ["Ga", 0.6671, 0.6661, 0.5214], ["Ga", 0.8345, 0.9999, 0.5214], ["Ga", 0.6653, 0.1672, 0.5218], ["Ga", 0.8336, 0.5009, 0.5223], ["Ga", 0.9991, 0.8326, 0.5233], ["Ga", 0.0017, 0.3342, 0.5221], ["N", 0.0, 0.5, 0.509], ["N", 0.1667, 0.8333, 0.509], ["N", 0.0, 0.0, 0.509], ["N", 0.1667, 0.3333, 0.509], ["N", 0.3333, 0.6667, 0.509], ["N", 0.3333, 0.1667, 0.509], ["N", 0.5, 0.5, 0.509], ["N", 0.6667, 0.8333, 0.509], ["N", 0.5, 0.0, 0.509], ["N", 0.6667, 0.3333, 0.509], ["N", 0.8333, 0.6667, 0.509], ["N", 0.8333, 0.1667, 0.509], ["Ga", 0.0, 0.5, 0.4688], ["Ga", 0.1667, 0.8333, 0.4688], ["Ga", 0.0, 0.0, 0.4688], ["Ga", 0.1667, 0.3333, 0.4688], ["Ga", 0.3333, 0.6667, 0.4688], ["Ga", 0.3333, 0.1667, 0.4688], ["Ga", 0.5, 0.5, 0.4688], ["Ga", 0.6667, 0.8333, 0.4688], ["Ga", 0.5, 0.0, 0.4688], ["Ga", 0.6667, 0.3333, 0.4688], ["Ga", 0.8333, 0.6667, 0.4688], ["Ga", 0.8333, 0.1667, 0.4688], ["N", 0.1667, 0.6667, 0.4557], ["N", 0.3333, 1.0, 0.4557], ["N", 0.1667, 0.1667, 0.4557], ["N", 0.3333, 0.5, 0.4557], ["N", 0.5, 0.8333, 0.4557], ["N", 0.5, 0.3333, 0.4557], ["N", 0.6667, 0.6667, 0.4557], ["N", 0.8333, 1.0, 0.4557], ["N", 0.6667, 0.1667, 0.4557], ["N", 0.8333, 0.5, 0.4557], ["N", 0.0, 0.8333, 0.4557], ["N", 1.0, 0.3333, 0.4557], ["Ga", 0.1667, 0.6667, 0.4156], ["Ga", 0.3333, 1.0, 0.4156], ["Ga", 0.1667, 0.1667, 0.4156], ["Ga", 0.3333, 0.5, 0.4156], ["Ga", 0.5, 0.8333, 0.4156], ["Ga", 0.5, 0.3333, 0.4156], ["Ga", 0.6667, 0.6667, 0.4156], ["Ga", 0.8333, 1.0, 0.4156], ["Ga", 0.6667, 0.1667, 0.4156], ["Ga", 0.8333, 0.5, 0.4156], ["Ga", 0.0, 0.8333, 0.4156], ["Ga", 1.0, 0.3333, 0.4156], ["N", 0.0, 0.5, 0.4024], ["N", 0.1667, 0.8333, 0.4024], ["N", 0.0, 0.0, 0.4024], ["N", 0.1667, 0.3333, 0.4024], ["N", 0.3333, 0.6667, 0.4024], ["N", 0.3333, 0.1667, 0.4024], ["N", 0.5, 0.5, 0.4024], ["N", 0.6667, 0.8333, 0.4024], ["N", 0.5, 0.0, 0.4024], ["N", 0.6667, 0.3333, 0.4024], ["N", 0.8333, 0.6667, 0.4024], ["N", 0.8333, 0.1667, 0.4024], ["Ga", 0.0, 0.5, 0.3623], ["Ga", 0.1667, 0.8333, 0.3623], ["Ga", 0.0, 0.0, 0.3623], ["Ga", 0.1667, 0.3333, 0.3623], ["Ga", 0.3333, 0.6667, 0.3623], ["Ga", 0.3333, 0.1667, 0.3623], ["Ga", 0.5, 0.5, 0.3623], ["Ga", 0.6667, 0.8333, 0.3623], ["Ga", 0.5, 0.0, 0.3623], ["Ga", 0.6667, 0.3333, 0.3623], ["Ga", 0.8333, 0.6667, 0.3623], ["Ga", 0.8333, 0.1667, 0.3623], ["N", 0.1667, 0.6667, 0.3492], ["N", 0.3333, 1.0, 0.3492], ["N", 0.1667, 0.1667, 0.3492], ["N", 0.3333, 0.5, 0.3492], ["N", 0.5, 0.8333, 0.3492], ["N", 0.5, 0.3333, 0.3492], ["N", 0.6667, 0.6667, 0.3492], ["N", 0.8333, 1.0, 0.3492], ["N", 0.6667, 0.1667, 0.3492], ["N", 0.8333, 0.5, 0.3492], ["N", 0.0, 0.8333, 0.3492], ["N", 1.0, 0.3333, 0.3492], ["H", 0.3333, 1.0, 0.3283], ["H", 0.1667, 0.1667, 0.3283], ["H", 0.3333, 0.5, 0.3283], ["H", 0.5, 0.8333, 0.3283], ["H", 0.6667, 0.6667, 0.3283], ["H", 0.6667, 0.1667, 0.3283], ["H", 0.8333, 0.5, 0.3283], ["H", 0.0, 0.8333, 0.3283], ["H", 1.0, 0.3333, 0.3283], ["Ga", 0.9955, 0.5008, 0.9985], ["Ga", 0.1683, 0.8342, 0.0001], ["Ga", 0.0023, 0.006, 0.9991], ["Ga", 0.1655, 0.3298, 0.9998], ["Ga", 0.331, 0.6636, 0.9991], ["Ga", 0.3317, 0.1665, 0.0009], ["Ga", 0.5004, 0.5012, 0.9995], ["Ga", 0.6644, 0.8367, 0.9989], ["Ga", 0.4952, 0.9964, 0.0029], ["Ga", 0.6622, 0.3273, 0.9982], ["Ga", 0.8326, 0.6731, 0.9996], ["Ga", 0.833, 0.165, 0.0062], ["N", 0.1638, 0.6647, 0.0124], ["N", 0.3325, 0.0003, 0.0153], ["N", 0.1669, 0.1659, 0.0141], ["N", 0.3314, 0.4969, 0.0127], ["N", 0.4963, 0.8311, 0.0133], ["N", 0.5005, 0.3331, 0.0124], ["N", 0.6658, 0.6706, 0.0129], ["N", 0.8351, 0.0002, 0.0142], ["N", 0.6651, 0.1635, 0.0141], ["N", 0.8268, 0.4997, 0.0113], ["N", 0.0017, 0.8375, 0.0122], ["N", 0.9991, 0.3358, 0.0127], ["Ga", 0.1668, 0.6668, 0.0526], ["Ga", 0.3326, 0.0, 0.0542], ["Ga", 0.1667, 0.1662, 0.0534], ["Ga", 0.3335, 0.4997, 0.0527], ["Ga", 0.4995, 0.8324, 0.0532], ["Ga", 0.5001, 0.3334, 0.0526], ["Ga", 0.6665, 0.6672, 0.0528], ["Ga", 0.8337, 0.9983, 0.0539], ["Ga", 0.6654, 0.1666, 0.0542], ["Ga", 0.8321, 0.5001, 0.0522], ["Ga", 0.0007, 0.8343, 0.0526], ["Ga", 0.0018, 0.3355, 0.0534], ["N", 0.0, 0.5, 0.0664], ["N", 0.1667, 0.8333, 0.0664], ["N", 0.0, 0.0, 0.0664], ["N", 0.1667, 0.3333, 0.0664], ["N", 0.3333, 0.6667, 0.0664], ["N", 0.3333, 0.1667, 0.0664], ["N", 0.5, 0.5, 0.0664], ["N", 0.6667, 0.8333, 0.0664], ["N", 0.5, 0.0, 0.0664], ["N", 0.6667, 0.3333, 0.0664], ["N", 0.8333, 0.6667, 0.0664], ["N", 0.8333, 0.1667, 0.0664], ["Ga", 0.0, 0.5, 0.1065], ["Ga", 0.1667, 0.8333, 0.1065], ["Ga", 0.0, 0.0, 0.1065], ["Ga", 0.1667, 0.3333, 0.1065], ["Ga", 0.3333, 0.6667, 0.1065], ["Ga", 0.3333, 0.1667, 0.1065], ["Ga", 0.5, 0.5, 0.1065], ["Ga", 0.6667, 0.8333, 0.1065], ["Ga", 0.5, 0.0, 0.1065], ["Ga", 0.6667, 0.3333, 0.1065], ["Ga", 0.8333, 0.6667, 0.1065], ["Ga", 0.8333, 0.1667, 0.1065], ["N", 0.1667, 0.6667, 0.1196], ["N", 0.3333, 1.0, 0.1196], ["N", 0.1667, 0.1667, 0.1196], ["N", 0.3333, 0.5, 0.1196], ["N", 0.5, 0.8333, 0.1196], ["N", 0.5, 0.3333, 0.1196], ["N", 0.6667, 0.6667, 0.1196], ["N", 0.8333, 1.0, 0.1196], ["N", 0.6667, 0.1667, 0.1196], ["N", 0.8333, 0.5, 0.1196], ["N", 0.0, 0.8333, 0.1196], ["N", 1.0, 0.3333, 0.1196], ["Ga", 0.1667, 0.6667, 0.1598], ["Ga", 0.3333, 1.0, 0.1598], ["Ga", 0.1667, 0.1667, 0.1598], ["Ga", 0.3333, 0.5, 0.1598], ["Ga", 0.5, 0.8333, 0.1598], ["Ga", 0.5, 0.3333, 0.1598], ["Ga", 0.6667, 0.6667, 0.1598], ["Ga", 0.8333, 1.0, 0.1598], ["Ga", 0.6667, 0.1667, 0.1598], ["Ga", 0.8333, 0.5, 0.1598], ["Ga", 0.0, 0.8333, 0.1598], ["Ga", 1.0, 0.3333, 0.1598], ["N", 0.0, 0.5, 0.1729], ["N", 0.1667, 0.8333, 0.1729], ["N", 0.0, 0.0, 0.1729], ["N", 0.1667, 0.3333, 0.1729], ["N", 0.3333, 0.6667, 0.1729], ["N", 0.3333, 0.1667, 0.1729], ["N", 0.5, 0.5, 0.1729], ["N", 0.6667, 0.8333, 0.1729], ["N", 0.5, 0.0, 0.1729], ["N", 0.6667, 0.3333, 0.1729], ["N", 0.8333, 0.6667, 0.1729], ["N", 0.8333, 0.1667, 0.1729], ["Ga", 0.0, 0.5, 0.213], ["Ga", 0.1667, 0.8333, 0.213], ["Ga", 0.0, 0.0, 0.213], ["Ga", 0.1667, 0.3333, 0.213], ["Ga", 0.3333, 0.6667, 0.213], ["Ga", 0.3333, 0.1667, 0.213], ["Ga", 0.5, 0.5, 0.213], ["Ga", 0.6667, 0.8333, 0.213], ["Ga", 0.5, 0.0, 0.213], ["Ga", 0.6667, 0.3333, 0.213], ["Ga", 0.8333, 0.6667, 0.213], ["Ga", 0.8333, 0.1667, 0.213], ["N", 0.1667, 0.6667, 0.2262], ["N", 0.3333, 1.0, 0.2262], ["N", 0.1667, 0.1667, 0.2262], ["N", 0.3333, 0.5, 0.2262], ["N", 0.5, 0.8333, 0.2262], ["N", 0.5, 0.3333, 0.2262], ["N", 0.6667, 0.6667, 0.2262], ["N", 0.8333, 1.0, 0.2262], ["N", 0.6667, 0.1667, 0.2262], ["N", 0.8333, 0.5, 0.2262], ["N", 0.0, 0.8333, 0.2262], ["N", 1.0, 0.3333, 0.2262], ["H", 0.3333, 1.0, 0.2471], ["H", 0.1667, 0.1667, 0.2471], ["H", 0.3333, 0.5, 0.2471], ["H", 0.5, 0.8333, 0.2471], ["H", 0.6667, 0.6667, 0.2471], ["H", 0.6667, 0.1667, 0.2471], ["H", 0.8333, 0.5, 0.2471], ["H", 0.0, 0.8333, 0.2471], ["H", 1.0, 0.3333, 0.2471], ["O", 0.218, 0.3796, 0.6117], ["B", 0.7418, 0.1688, 0.7103], ["B", 0.162, 0.6428, 0.912], ["O", 0.6616, 0.2644, 0.963], ["B", 0.0945, 0.1711, 0.9497], ["B", 0.5964, 0.1378, 0.9519], ["B", 0.7936, 0.4856, 0.6711], ["O", 0.186, 0.8229, 0.7039], ["O", 0.5268, 0.7253, 0.7168], ["O", 0.8882, 0.5554, 0.6929], ["O", 0.1289, 0.1778, 0.9227], ["O", 0.4706, 0.0248, 0.9639], ["B", 0.4112, 0.7306, 0.7099], ["O", 0.7648, 0.612, 0.6121], ["O", 0.3918, 0.693, 0.7741], ["O", 0.5245, 0.5675, 0.6111], ["B", 0.566, 0.9523, 0.6279], ["O", 0.6689, 0.6342, 0.6995], ["B", 0.2862, 0.0011, 0.8588], ["O", 0.1562, 0.5397, 0.7896], ["O", 0.6875, 0.639, 0.8385], ["B", 0.4218, 0.4402, 0.8564], ["B", 0.9296, 0.6889, 0.7943], ["B", 0.2251, 0.7266, 0.6249], ["O", 0.1498, 0.6942, 0.8226], ["O", 0.6631, 0.0204, 0.8665], ["B", 0.0991, 0.0851, 0.7123], ["B", 0.7676, 0.9441, 0.6254], ["B", 0.3474, 0.6134, 0.9376], ["B", 0.2994, 0.9682, 0.7834], ["O", 0.5182, 0.8426, 0.6441], ["O", 0.1818, 0.8055, 0.6114], ["O", 0.6369, 0.0058, 0.8179], ["O", 0.4515, 0.5914, 0.9273], ["O", 0.9929, 0.4982, 0.9617], ["O", 0.1807, 0.8958, 0.8456], ["B", 0.8771, 0.641, 0.7129], ["O", 0.8625, 0.4406, 0.6535], ["O", 0.6849, 0.6391, 0.9274], ["O", 0.2165, 0.4636, 0.6556], ["O", 0.8132, 0.5192, 0.9371], ["O", 0.6502, 0.6627, 0.6504], ["B", 0.0989, 0.6165, 0.7988], ["B", 0.9906, 0.2424, 0.7009], ["O", 0.4928, 0.4075, 0.8372], ["O", 0.1269, 0.0046, 0.6952], ["O", 0.9774, 0.4768, 0.6122], ["O", 0.539, 0.5036, 0.9632], ["O", 0.0542, 0.3827, 0.7001], ["B", 0.0911, 0.8697, 0.702], ["O", 0.2426, 0.5895, 0.9198], ["O", 0.9832, 0.7694, 0.8176], ["B", 0.6125, 0.6751, 0.8557], ["B", 0.6629, 0.2117, 0.7565], ["B", 0.1605, 0.3551, 0.6368], ["O", 0.3887, 0.0239, 0.6877], ["Sc", 0.2778, 0.4238, 0.6975], ["Sc", 0.8123, 0.8758, 0.9368], ["O", 0.478, 0.577, 0.8639], ["Sc", 0.5248, 0.2452, 0.8192], ["B", 0.2836, 0.5639, 0.7815], ["B", 0.521, 0.1106, 0.678], ["O", 0.0432, 0.0765, 0.6105], ["B", 0.3417, 0.8806, 0.896], ["O", 0.0881, 0.1948, 0.7016], ["B", 0.6331, 0.5063, 0.8284], ["O", 0.1516, 0.2931, 0.9637], ["O", 0.8183, 0.5903, 0.7374], ["O", 0.9426, 0.9615, 0.9063], ["O", 0.8287, 0.6997, 0.7803], ["B", 0.6709, 0.9133, 0.878], ["O", 0.6874, 0.8832, 0.9635], ["O", 0.3056, 0.6727, 0.6127], ["O", 0.398, 0.0745, 0.7975], ["O", 0.3211, 0.1242, 0.9639], ["O", 0.0959, 0.0656, 0.74], ["O", 0.7026, 0.0235, 0.6182], ["O", 0.355, 0.6622, 0.9631], ["B", 0.6387, 0.0707, 0.8422], ["O", 0.293, 0.618, 0.6997], ["O", 0.868, 0.9981, 0.6449], ["O", 0.1809, 0.97, 0.7735], ["O", 0.8508, 0.1535, 0.7007], ["O", 0.4156, 0.8567, 0.7122], ["O", 0.8506, 0.7218, 0.962], ["O", 0.3022, 0.3347, 0.8673], ["B", 0.4495, 0.2457, 0.7542], ["O", 0.5792, 0.2641, 0.7499], ["B", 0.2576, 0.1946, 0.8661], ["O", 0.6396, 0.1555, 0.6929], ["O", 0.454, 0.4974, 0.6738], ["O", 0.6766, 0.6938, 0.7462], ["B", 0.4652, 0.1148, 0.6268], ["O", 0.3011, 0.8468, 0.7771], ["O", 0.6665, 0.4695, 0.6681], ["O", 0.7369, 0.8359, 0.6087], ["O", 0.9562, 0.7827, 0.7086], ["O", 0.4845, 0.0053, 0.6144], ["O", 0.1962, 0.7012, 0.652], ["O", 0.745, 0.1965, 0.7377], ["B", 0.7823, 0.6184, 0.9426], ["B", 0.3599, 0.4054, 0.7611], ["B", 0.413, 0.8254, 0.7754], ["O", 0.6115, 0.1752, 0.8435], ["O", 0.5461, 0.9356, 0.7735], ["B", 0.5892, 0.9735, 0.9167], ["O", 0.9961, 0.0403, 0.9616], ["O", 0.1417, 0.0963, 0.8789], ["O", 0.2228, 0.8734, 0.9638], ["O", 0.3092, 0.4548, 0.7811], ["B", 0.9446, 0.5286, 0.9391], ["O", 0.3393, 0.4131, 0.7341], ["O", 0.3635, 0.9893, 0.8793], ["B", 0.9926, 0.0998, 0.6338], ["O", 0.7253, 0.3323, 0.6125], ["O", 0.45, 0.8946, 0.9118], ["O", 0.673, 0.8084, 0.8647], ["Sc", 0.0985, 0.5584, 0.6782], ["Sc", 0.4285, 0.6227, 0.643], ["O", 0.2136, 0.7664, 0.8977], ["O", 0.6859, 0.4462, 0.813], ["B", 0.3311, 0.9014, 0.7013], ["B", 0.6216, 0.681, 0.7203], ["B", 0.5504, 0.5756, 0.9401], ["B", 0.2027, 0.058, 0.7526], ["B", 0.1022, 0.7842, 0.8292], ["O", 0.4322, 0.3388, 0.7701], ["O", 0.3299, 0.1419, 0.8514], ["O", 0.6491, 0.0974, 0.9307], ["B", 0.6591, 0.6226, 0.6238], ["O", 0.3368, 0.1356, 0.7419], ["O", 0.6736, 0.9202, 0.9071], ["O", 0.3984, 0.1668, 0.6129], ["B", 0.6079, 0.5622, 0.674], ["O", 0.6714, 0.1775, 0.7837], ["O", 0.5279, 0.1547, 0.6517], ["O", 0.0203, 0.5752, 0.9156], ["B", 0.328, 0.0063, 0.9621], ["B", 0.6182, 0.0402, 0.792], ["B", 0.8499, 0.4164, 0.6248], ["O", 0.0545, 0.2286, 0.6462], ["B", 0.775, 0.6608, 0.7547], ["B", 0.0667, 0.0762, 0.9029], ["O", 0.9881, 0.6113, 0.7851]]}, "definitions": "The barrier for holes is the channel's valence edge less the insulator's, and that for electrons is the insulator's conduction edge less the channel's. By our own rule, the glass's valence edge passes over one filled level for every 20 anions, which in oxides usually puts it 0.2 to 0.7 eV under the highest, and with nitrogen can put it further. Its conduction edge passes over up to as many empty levels that are spread over fewer than ten atoms.", "run_times": ["r²SCAN and HSE06 on the channel's crystal (4 atoms): 11 s on 16 vCPUs (Intel Xeon).", "melt, quench and vibrations of the glass with PET-MAD, 6 runs (125 atoms): 2,809 to 3,180 s each on 4 vCPUs (AMD EPYC).", "r²SCAN relaxation of the glass in the DFT code, 6 runs (125 atoms): 286 to 665 s each on 16 vCPUs (AMD EPYC, Intel Xeon).", "levels of the glass in the DFT code, once with HSE06 and twice with dielectric-dependent PBE0, 6 runs (125 atoms): 244 to 574 s each on 16 vCPUs (AMD EPYC, Intel Xeon).", "melt and quench of the insulator on the channel with PET-MAD, 10 runs (312 atoms): 1,058 to 1,781 s each on 16 vCPUs (AMD EPYC).", "r²SCAN relaxation of the stack in the DFT code, 10 runs (402 atoms): 544 to 1,345 s each on 16 vCPUs (Intel Xeon)."]}